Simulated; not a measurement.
{"formula": "Mg4Pd15Zn", "space_group": "P4/mmm", "property": "orbital make-up of the electronic states", "method": {"name": "r²SCAN, with Löwdin's projections of the states", "program": "our DFT code", "known_error": "In our tests on 61 crystals, our DFT code and VASP agreed within 0.05 eV on a centre and 1 point on a share nine times in ten, but another choice of orbitals often changes a share by 10 to 60% of itself, and typically moves a centre by 0.1 eV, or by 0.3 for an early metal's d and 0.7 for a metal's p."}, "notes": ["Our DFT code projects the states on free atoms' orbitals, made orthogonal by Löwdin's method, and our own script averages over energy, so counts and shares are approximate.", "A shell's centre is the mean energy of the middle 80% of its filled states, over all its element's atoms, and its marks are the means around their 10% and 90% points. Its count includes its share of the bonds, so a formally empty shell has one too.", "In our tests against measurement (in arXiv:1505.05245 and arXiv:2007.11150), r²SCAN put the d states of Zn and Cd 1.6 to 3.2 eV too high.", "Energies are from the Fermi level, and states are counted down to −12 eV, or −17 for Zn 3d. A shell may have gaps between its marks, so its centre is a mean and needn't be a level. Weight in a distant band can pull a mark far out, and the centre too.", "Densities of states are of both spins, and are converged to about 5%, except beside narrow peaks and in dips. Those at the Fermi level are averaged over about 0.1 eV, so beside a steep edge they take in its tail.", "The rest of the states lies in shells that aren't named, such as most elements' outer s, or in no orbital, as between the atoms. Most metals' empty p shells aren't projected on, so their neighbours' counts and shares take in part of that weight."], "structure": {"cell": {"a": 3.922, "c": 19.587}, "sites": [["Mg", "2g", 0, 0, 0.1971], ["Mg", "2g", 0, 0, 0.3992], ["Pd", "1c", 0.5, 0.5, 0], ["Pd", "2e", 0, 0.5, 0.5], ["Pd", "2h", 0.5, 0.5, 0.198], ["Pd", "2h", 0.5, 0.5, 0.3991], ["Pd", "4i", 0, 0.5, 0.0966], ["Pd", "4i", 0, 0.5, 0.2984], ["Zn", "1a", 0, 0, 0]], "relaxed_in": "r²SCAN", "starting_structure": "a calculated one from the Alexandria database"}, "values": {"filled_shells": {"Pd 4d": {"electrons_per_atom": 9.5, "centre_eV": -2.59, "lower_mark_eV": -4.3, "upper_mark_eV": -0.8}, "Zn 3d": {"electrons_per_atom": 10.0, "centre_eV": -7.0, "lower_mark_eV": -7.1, "upper_mark_eV": -6.4}}, "states_at_the_fermi_level_per_eV_per_atom": 0.93, "mean_states_per_eV_per_atom_in_ranges_from_the_fermi_level": {"−1.5 to 0 eV": 1.33, "−0.3 to 0 eV": 1.05, "0 to 0.3 eV": 0.69, "0 to 1.5 eV": 0.31}, "shares_at_the_fermi_level_percent": {"Pd 4d": 83, "the rest": 17}, "states_at_the_fermi_level_per_eV_per_atom_of_its_element": {"Pd 4d": 1.03, "Zn 3d": 0.012}}, "ground_state": {"method": "r²SCAN", "program": "our DFT code", "energy_above_hull_meV_per_atom": 19, "magnetic_order": "none"}, "notes_on_the_results": {"notes": ["Within 1.5 eV of the Fermi level the density of states, per eV and atom and averaged over about 0.1 eV, is highest (2.60) at −1.45 eV. It stays above half of that from −2.12 to −0.83 eV, which reaches beyond those 1.5 eV. Within 1.5 eV of the Fermi level it is lowest (0.15) at the upper end of that range."]}, "run_times": {"this_property": ["Our DFT code, r²SCAN single point with density of states (20 atoms, 243 k-points, 1,156-point k-mesh for the density of states): 85 s on 16 vCPUs (Intel Xeon)."]}}